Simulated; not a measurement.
{"material": "amorphous SiO₂/largely crystalline HfO₂ with an oxide layer of 50% Pr and 50% Ti, at 3.6×10¹⁴ cations/cm²", "family": "thinner and thicker dipole layers between amorphous silica and largely crystalline hafnia", "design": {"dopant": "Pr", "codopant": "Ti", "share": 50, "cations": 4}, "added_cations_1e14_per_cm2": {"Pr": 1.81, "Ti": 1.81}, "method": "Learned potentials made this structure. NEP89 quenched the two films, and PET-MAD relaxed them, and then, with every mass set to 25 u, melted the middle of the stack at 5000 K, held it at 3200 K for 4.5 ps, cooled it to 1400 K in 9 ps and then to 100 K, and relaxed it. r²SCAN in our DFT code at 500 eV (PAW, Γ point, dipole correction) then relaxed it for up to 12 steps, towards 0.12 eV/Å. Atoms tagged 0 stayed where the potentials put them, and those tagged 2 moved as one body. The undoped stacks' and crystalline oxides' values were calculated beforehand in our DFT code, with the same PAW files. A threshold shift is the vacuum step of a blank, which is the same stack with a layer of HfO₂, less this stack's. The learned potential is poor for open 4f shells, so it melted La in place of Pr, and only the DFT relaxation tells the two apart. There Pr is trivalent, with its 4f electrons held in the core, so their levels are left out of the gap. The blank's layer has as many cations as this one. What HSE06 adds to the blank is taken from a blank with eight. No cell was tested for whether bonds still join the silica to the hafnia.", "check_against_measurements": "At this dose the method failed its check. With La, Al and Y, mean shifts from the blank were 0.165 V off, where predicting no shift gives 0.166, though the three came out in the measured order. From the stack with no layer, which wasn't the check's zero, they were 0.05 V off. The measured values were interpolated or scaled from other doses, and the other elements and quantities are unchecked at this one. No measured shift was compared for Pr. Measured with Ti alone, in other stacks: about +0.25 V for 1 nm of its oxide (Maeng et al., Applied Physics Letters 96, 082905, 2010).", "limits": "There is no silicon channel, gate metal or fixed charge, and the layer was put at the interface by hand. The potentials have no explicit long-range electrostatics. PET-MAD's energies favour large dipoles more than r²SCAN's do, so it probably exaggerates differences between layers. The slab's free faces can set its gap. The melt's height is fixed by an assumed volume for each oxide, which the added thickness mostly repeats.", "note": "This is one small glass. Its step scatters from glass to glass by 0.6 to 1.2 V, depending on the layer, so only the mean of many is a prediction. A state's shares are as our DFT code divides it among the atoms, and another division would give other shares.", "caution": "Some of these results are doubtful; see the notes after them.", "zero_of_the_shifts": "The blank only adds HfO₂ to HfO₂, which should shift nothing, yet its vacuum step lies 0.21 ± 0.05 V from that of the stack with no layer, for an unknown cause. So the zero of these shifts is unsure by about that much, and those from the blank were mostly more negative than the measured ones.", "threshold_shift_of_all_cells_V": {"mean": -0.266, "standard_error": 0.067, "cells": 128, "mean_from_the_stack_with_no_layer": -0.053}, "r2SCAN": {"vacuum_step_hafnia_less_silica_eV": 0.077, "slab_gap_eV": 2.892, "highest_filled_state_shares": {"Si": 0.0, "O": 0.95, "Hf": 0.05, "Ti": 0.0, "Pr": 0.0}, "lowest_empty_state_shares": {"Si": 0.0, "O": 0.19, "Hf": 0.05, "Ti": 0.76, "Pr": 0.0}, "threshold_shift_V": -2.246, "largest_force_left_eV_per_angstrom": 0.109, "dopants": {"Pr": {"effective_coordination_number": 5.33, "oxygen_bond_angstrom": 2.403, "share_of_its_oxygens_on_Si": 0.33, "share_of_its_oxygens_on_Hf": 0.83}, "Ti": {"effective_coordination_number": 4.18, "oxygen_bond_angstrom": 1.861, "share_of_its_oxygens_on_Si": 0.11, "share_of_its_oxygens_on_Hf": 0.89}}, "Si_O_Si_bridges": 45, "oxygens_on_one_Si": 6, "O_O_bonds": 0}, "structure_from_the_learned_potentials": {"cell_angstrom": [10.5, 10.5, 28.0], "elements": "Si Si O O Si O Si O Si Si O O O O O O Si O O Si O O Si O O O O O Si O O O O Si O O Si Si O O Si O Si Si O O Si Si O O O O O O Si O O O O O O O Si O O Si O Si Si O O Si O O O O O O Hf O Hf O O O Hf O O O O O O O Hf O O Hf O O O Hf O Hf Hf Hf Hf O Hf O Hf Hf O Hf O O O O O Hf O O Hf Hf O O Hf Hf O O O O O O O O O Hf Hf O O O Hf O Hf Hf O Ti O Ti O O Pr Pr O O O", "tags": "01010000111000011101111001001111111001100001110001010110001110011110111022211112211121111122122211112122122121122121211221212111121112221121111211111111111", "positions_angstrom": [[4.026, 0.804, 6.104], [9.055, 4.188, 10.728], [7.85, 9.579, 5.258], [7.704, 6.863, 9.753], [6.425, 9.243, 6.015], [7.815, 1.216, 8.471], [9.622, 6.257, 5.933], [5.628, 2.714, 8.751], [4.802, 7.353, 11.263], [2.95, 2.382, 10.815], [1.214, 5.264, 11.88], [0.784, 2.546, 5.413], [5.471, 4.987, 5.464], [0.204, 5.222, 5.232], [9.85, 6.064, 7.551], [5.266, 7.635, 9.694], [7.006, 2.221, 9.467], [2.023, 9.75, 9.385], [6.724, 6.075, 7.525], [6.3, 6.502, 9.032], [10.105, 4.661, 9.627], [3.615, 3.724, 10.181], [0.776, 3.784, 12.461], [9.876, 7.841, 5.586], [8.093, 5.905, 5.423], [4.338, 8.561, 12.239], [2.8, 4.302, 5.352], [1.184, 4.244, 7.425], [7.765, 6.818, 11.368], [6.629, 1.63, 10.921], [1.673, 6.015, 9.262], [2.169, 1.779, 9.515], [5.341, 3.04, 13.099], [4.709, 4.01, 9.037], [5.653, 5.156, 9.647], [3.598, 0.368, 7.637], [8.024, 10.09, 8.381], [1.965, 6.272, 10.852], [6.215, 6.782, 11.978], [4.524, 2.376, 5.947], [1.084, 0.961, 5.716], [5.212, 10.276, 5.631], [9.383, 9.387, 5.827], [8.867, 9.635, 11.314], [9.898, 3.262, 11.732], [4.118, 1.421, 11.406], [1.238, 4.073, 5.813], [2.177, 0.593, 8.426], [4.113, 4.438, 7.604], [6.083, 0.742, 13.306], [6.049, 7.687, 5.617], [3.552, 6.323, 11.207], [2.629, 0.649, 5.235], [8.026, 9.621, 9.923], [5.558, 1.761, 12.124], [6.734, 9.429, 7.617], [9.28, 9.691, 7.432], [1.032, 0.646, 7.303], [7.923, 3.487, 9.841], [1.937, 2.758, 11.997], [1.356, 7.744, 11.127], [10.432, 10.447, 5.134], [4.257, 4.004, 6.047], [8.609, 0.234, 12.424], [8.452, 5.387, 11.691], [1.403, 9.338, 10.824], [10.384, 9.825, 10.824], [0.467, 5.274, 8.445], [3.174, 9.215, 13.204], [8.522, 9.665, 14.904], [2.156, 9.933, 12.135], [6.55, 6.152, 5.93], [5.535, 9.747, 22.054], [8.001, 8.328, 20.711], [2.986, 9.871, 22.167], [0.418, 3.856, 14.025], [0.734, 9.174, 16.19], [0.206, 1.144, 20.098], [4.851, 1.588, 14.893], [0.008, 9.898, 22.21], [9.837, 1.324, 21.857], [6.721, 0.824, 15.942], [0.208, 8.217, 20.121], [6.339, 8.125, 16.693], [9.604, 4.662, 21.724], [4.116, 0.691, 16.76], [9.564, 1.698, 15.684], [0.351, 4.702, 20.068], [4.052, 2.912, 18.556], [9.444, 4.347, 16.766], [3.097, 6.528, 22.095], [8.025, 4.476, 20.54], [5.59, 1.509, 18.068], [0.6, 2.987, 22.004], [8.47, 6.354, 22.185], [6.757, 9.932, 20.484], [6.836, 2.939, 18.495], [5.378, 8.263, 19.84], [1.626, 1.132, 16.489], [2.876, 6.485, 16.164], [5.565, 1.272, 20.248], [0.177, 8.106, 17.872], [4.24, 8.21, 21.605], [1.93, 2.983, 20.478], [2.621, 9.854, 16.04], [2.753, 8.237, 20.191], [1.642, 9.934, 20.561], [2.233, 4.605, 16.733], [4.292, 1.024, 21.858], [0.254, 0.949, 17.899], [6.779, 6.388, 18.573], [9.662, 8.003, 21.762], [0.41, 6.414, 22.066], [5.444, 4.92, 20.11], [2.83, 4.776, 20.25], [6.558, 10.223, 18.466], [5.818, 1.714, 22.866], [5.569, 4.442, 18.086], [4.3, 6.094, 17.684], [8.688, 2.934, 22.566], [6.966, 6.302, 20.667], [0.542, 4.944, 17.929], [8.076, 0.844, 21.136], [9.258, 10.145, 18.004], [4.36, 4.911, 21.759], [8.019, 0.947, 14.221], [3.158, 2.49, 14.851], [1.425, 9.91, 18.501], [1.627, 6.649, 18.454], [3.516, 2.988, 21.928], [7.988, 3.074, 14.196], [9.585, 6.33, 18.418], [4.096, 5.945, 14.787], [5.588, 6.74, 22.042], [2.77, 1.119, 20.336], [1.723, 6.438, 20.497], [8.19, 6.098, 16.897], [5.102, 3.009, 16.383], [6.048, 4.267, 22.546], [1.147, 2.875, 18.353], [2.899, 2.722, 16.812], [2.376, 8.307, 14.312], [7.708, 9.64, 16.784], [6.877, 2.781, 21.626], [8.951, 7.987, 16.73], [9.484, 3.406, 15.14], [0.721, 6.602, 16.194], [5.193, 7.671, 17.989], [8.396, 6.161, 14.849], [8.613, 8.089, 11.947], [10.053, 7.799, 14.533], [6.099, 5.054, 14.234], [3.577, 8.351, 16.978], [3.726, 10.331, 14.276], [6.581, 5.029, 16.437]]}, "structure_after_r2SCAN": {"cell_angstrom": [10.5, 10.5, 28.0], "elements": "Si Si O O Si O Si O Si Si O O O O O O Si O O Si O O Si O O O O O Si O O O O Si O O Si Si O O Si O Si Si O O Si Si O O O O O O Si O O O O O O O Si O O Si O Si Si O O Si O O O O O O Hf O Hf O O O Hf O O O O O O O Hf O O Hf O O O Hf O Hf Hf Hf Hf O Hf O Hf Hf O Hf O O O O O Hf O O Hf Hf O O Hf Hf O O O O O O O O O Hf Hf O O O Hf O Hf Hf O Ti O Ti O O Pr Pr O O O", "tags": "01010000111000011101111001001111111001100001110001010110001110011110111022211112211121111122122211112122122121122121211221212111121112221121111211111111111", "positions_angstrom": [[4.026, 0.804, 6.104], [9.076, 4.14, 10.713], [7.85, 9.579, 5.258], [7.743, 6.79, 9.747], [6.425, 9.243, 6.015], [7.815, 1.216, 8.471], [9.622, 6.257, 5.933], [5.628, 2.714, 8.751], [4.828, 7.297, 11.208], [2.964, 2.327, 10.76], [1.26, 5.187, 11.82], [0.784, 2.546, 5.413], [5.471, 4.987, 5.464], [0.204, 5.222, 5.232], [9.85, 6.064, 7.551], [5.307, 7.616, 9.657], [7.003, 2.21, 9.449], [2.059, 9.726, 9.34], [6.724, 6.075, 7.525], [6.331, 6.473, 9.032], [10.091, 4.664, 9.608], [3.616, 3.689, 10.163], [0.828, 3.701, 12.392], [9.876, 7.841, 5.586], [8.093, 5.905, 5.423], [4.314, 8.508, 12.128], [2.8, 4.302, 5.352], [1.184, 4.244, 7.425], [7.798, 6.752, 11.36], [6.642, 1.499, 10.832], [1.703, 5.983, 9.227], [2.117, 1.795, 9.475], [5.299, 2.899, 12.908], [4.71, 4.003, 9.034], [5.667, 5.135, 9.647], [3.598, 0.368, 7.637], [8.024, 10.09, 8.381], [2.015, 6.206, 10.815], [6.239, 6.734, 11.942], [4.524, 2.376, 5.947], [1.084, 0.961, 5.716], [5.212, 10.276, 5.631], [9.383, 9.387, 5.827], [8.888, 9.56, 11.234], [9.959, 3.183, 11.641], [4.112, 1.284, 11.221], [1.238, 4.073, 5.813], [2.177, 0.593, 8.426], [4.113, 4.438, 7.604], [6.028, 0.562, 13.138], [6.049, 7.687, 5.617], [3.604, 6.242, 11.134], [2.629, 0.649, 5.235], [7.994, 9.546, 9.887], [5.532, 1.604, 11.983], [6.734, 9.429, 7.617], [9.28, 9.691, 7.432], [1.032, 0.646, 7.303], [7.905, 3.469, 9.861], [1.984, 2.669, 11.968], [1.41, 7.681, 11.078], [10.432, 10.447, 5.134], [4.257, 4.004, 6.047], [8.655, 0.2, 12.289], [8.48, 5.324, 11.697], [1.414, 9.269, 10.748], [10.383, 9.7, 10.681], [0.467, 5.274, 8.445], [3.113, 9.08, 13.09], [8.463, 9.47, 14.675], [2.121, 9.888, 12.065], [6.55, 6.152, 5.93], [5.547, 9.461, 21.779], [8.012, 8.042, 20.437], [2.997, 9.585, 21.892], [0.437, 3.773, 13.937], [0.641, 9.021, 15.977], [0.223, 0.856, 19.823], [4.792, 1.378, 14.712], [0.02, 9.613, 21.935], [9.848, 1.038, 21.582], [6.673, 0.616, 15.767], [0.22, 7.944, 19.841], [6.35, 7.807, 16.407], [9.615, 4.376, 21.45], [4.04, 0.483, 16.584], [9.512, 1.531, 15.39], [0.352, 4.433, 19.79], [4.026, 2.664, 18.334], [9.398, 4.141, 16.514], [3.108, 6.242, 21.82], [8.036, 4.19, 20.266], [5.556, 1.238, 17.847], [0.612, 2.701, 21.729], [8.481, 6.068, 21.91], [6.768, 9.646, 20.209], [6.82, 2.658, 18.238], [5.389, 7.956, 19.579], [1.568, 0.922, 16.21], [2.867, 6.234, 15.92], [5.576, 0.986, 19.974], [0.19, 7.822, 17.623], [4.251, 7.924, 21.331], [1.941, 2.697, 20.203], [2.56, 9.629, 15.915], [2.764, 7.952, 19.916], [1.653, 9.648, 20.286], [2.185, 4.371, 16.472], [4.303, 0.738, 21.583], [0.228, 0.684, 17.65], [6.779, 6.118, 18.302], [9.674, 7.717, 21.487], [0.421, 6.128, 21.791], [5.459, 4.64, 19.837], [2.842, 4.49, 19.976], [6.449, 9.886, 18.194], [5.829, 1.428, 22.591], [5.564, 4.17, 17.815], [4.307, 5.83, 17.407], [8.699, 2.648, 22.291], [6.977, 6.016, 20.393], [0.509, 4.68, 17.678], [8.087, 0.558, 20.862], [9.157, 9.998, 17.768], [4.371, 4.625, 21.485], [7.975, 0.791, 14.091], [3.123, 2.288, 14.633], [1.445, 9.645, 18.205], [1.626, 6.363, 18.184], [3.528, 2.702, 21.654], [7.922, 2.925, 13.947], [9.57, 6.083, 18.158], [4.08, 5.766, 14.528], [5.6, 6.454, 21.767], [2.781, 0.834, 20.062], [1.735, 6.152, 20.222], [8.151, 5.896, 16.644], [5.049, 2.786, 16.179], [6.06, 3.981, 22.271], [1.123, 2.615, 18.092], [2.847, 2.492, 16.601], [2.29, 8.122, 14.117], [7.661, 9.387, 16.556], [6.889, 2.495, 21.352], [8.939, 7.784, 16.516], [9.42, 3.255, 14.894], [0.71, 6.432, 15.952], [5.19, 7.411, 17.724], [8.353, 5.991, 14.593], [8.662, 8.025, 11.906], [10.016, 7.67, 14.346], [6.12, 4.868, 13.996], [3.572, 8.095, 16.756], [3.694, 10.126, 14.184], [6.6, 4.744, 16.173]]}, "notes_on_the_results": {"known_limit": "Where our DFT code holds a lanthanide's 4f shell in the core, it uses pslibrary's PAW files with an added f projector. That projector was set by agreement with VASP, so a repeat in VASP isn't wholly independent. "}, "run_times": ["melt and quench of 2 cells with the learned potential PET-MAD, 64 runs (155 atoms): 2,982 to 7,378 s each on 4 vCPUs (AMD EPYC, Intel Xeon).", "r²SCAN relaxation in our DFT code, 128 runs (155 atoms): 131 to 1,157 s each on 16 vCPUs (AMD EPYC, Intel Xeon).", "HSE06 single point in our DFT code, 4 runs (155 atoms): 582 to 663 s each on 16 vCPUs (AMD EPYC)."]}